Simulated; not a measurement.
{"formula": "C4H12Cl4N2Pt", "space_group": "Cmce", "property": "spin–orbit splittings at the band edges", "method": {"name": "r²SCAN with spin–orbit coupling", "program": "dft", "known_error": "In our tests on 11 semiconductors with no atom heavier than tellurium, r²SCAN's split-off energies were typically 5% under the measured ones (in Carrier and Wei, arXiv:cond-mat/0403409), while its gaps are usually too narrow, and its spin splittings have had only one test against measurement (Sakano et al., arXiv:1205.3005)."}, "notes": ["The bands, and so the gap, were made self-consistent with spin–orbit coupling, with no atom moved.", "The crystal has an inversion, which with time reversal keeps every level twofold, so no band's spins are split.", "Coordinates of k are in the reciprocal axes of the conventional cell.", "The remaining notes are on the crystal's structure and ground state.", "In a crystal of molecules, the gap in r²SCAN+rVV10 was typically 35 to 45% narrower than by G₀W₀ in our tests.", "With spin–orbit coupling a gap in r²SCAN+rVV10 is usually too narrow, so it needn't be nearer the real one than the gap without."], "values": {"r²SCAN_gap_without_the_coupling_eV": 2.46, "r²SCAN_gap_with_the_coupling_eV": 2.23, "valence_top_at": "Γ", "conduction_bottom_at": "zone-boundary point k = (1, 0, 0)", "valence_spin_splitting_meV": 0, "valence_spin_splitting_coefficient_α_eV_Å": 0, "conduction_spin_splitting_meV": 0, "conduction_spin_splitting_coefficient_α_eV_Å": 0}, "structure": {"cell": {"a": 12.005, "b": 8.531, "c": 10.134}, "sites": [["N", "8f", 0, 0.1175, 0.4001], ["H", "8f", 0, 0.0528, 0.3138], ["H", "8f", 0, 0.2341, 0.3732], ["H", "16g", 0.1046, 0.1659, 0.5604], ["H", "16g", 0.1749, 0.1062, 0.4146], ["Pt", "4a", 0, 0, 0], ["C", "16g", 0.1031, 0.0842, 0.4774], ["Cl", "16g", 0.1347, 0.0484, 0.8429]], "relaxed_in": "r²SCAN+rVV10", "starting_structure": "a measured one from the Crystallography Open Database"}, "ground_state": {"method": "r²SCAN+rVV10", "program": "dft", "energy_above_hull_meV_per_atom": 103, "magnetic_order": "none"}, "notes_on_the_results": {"notes": ["Without the coupling, neither edge is a threefold level that lies clear of the other bands, so no split-off energy is given."]}, "run_times": {"this_property": ["r²SCAN single point (46 atoms, 3×3×3 k-mesh): 12 s on 4 vCPUs (Intel Xeon).", "r²SCAN single point (46 atoms, 96 k-points): 15 s on 16 vCPUs (AMD EPYC).", "r²SCAN single point with band energies, 2 runs (46 atoms, 3×3×3 k-mesh): 10 s (bands at 25 k-points) and 17 s (bands at 45 k-points) on 16 vCPUs (AMD EPYC).", "r²SCAN+SOC single point with band energies (46 atoms, 3×3×3 k-mesh, with a search for the band edges over many further k-points): 34 s on 16 vCPUs (AMD EPYC).", "Together these used 21 vCPU-minutes."]}}